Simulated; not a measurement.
{"series": "Capture at the levels of F_O–Fe_Ga in β-Ga₂O₃", "what_changes": "the charge", "about": "These values are gathered from the members' own records, and the series may have further members that aren't given here. A pair of members is compared in the methods that have both. The methods disagree on it if two put it in opposite orders, each by more than any stated margin, and it's otherwise too close to tell if one is within that margin. Signs are counted likewise. A percentage is null where the mean size is within the margin. Agreement between methods doesn't show that they're right.", "quantities": [{"quantity": "the level above the valence band, in eV", "methods_and_checks": ["DFT, in supercells of 120 to 224 sites, with the screened hybrid HSE06, r²SCAN with 1/ε∞ of exact exchange (DD-r²SCAN), the middle-range hybrid HISS and plain r²SCAN. Each has its own band edges and its own curves, along the line between the two charges' minima. A small v is a vacancy. HSE06's levels passed their lab check, missing 55 measured ones, mostly in Si, Ge and GaN, by 0.13 eV on average (10% of the gap), while HISS's and r²SCAN's failed it. HSE06's differences within a host missed by 0.14 eV, nearly their own mean size, its only three in oxides were about 0.4 eV too shallow, and no gate oxide or silicon nitride was checked."], "members": [{"member": "(+2/+1)", "note": "It lies on site 1 of O's 3 kinds (3 Ga at a mean 1.91 Å in the crystal) and site 2 of Ga's 2 kinds (6 O at a mean 2.00 Å in the crystal). Its own record has further notes.", "HSE06": 0.33, "DD-r²SCAN": 0.56, "HISS": 0.48, "r²SCAN": 0.18}, {"member": "(+1/0)", "note": "It lies on site 1 of O's 3 kinds (3 Ga at a mean 1.91 Å in the crystal) and site 2 of Ga's 2 kinds (6 O at a mean 2.00 Å in the crystal).", "HSE06": 3.02, "DD-r²SCAN": 3.81, "HISS": 3.33, "r²SCAN": 2.47}], "agreement": {"margin": 0.03, "all methods": {"on_each_member's_sign": {"disagree": 0}, "on_each_pair's_order": {"disagree": 0}}, "DD-r²SCAN against HSE06": {"on_each_member's_sign": {"disagree": 0}, "on_each_pair's_order": {"disagree": 0}, "mean_difference": 0.51, "mean_absolute_difference_as_percent_of_the_mean_size": 30.4, "mean_absolute_difference_in_changes_between_members_as_percent_of_their_mean_size": 20.8}, "HISS against HSE06": {"on_each_member's_sign": {"disagree": 0}, "on_each_pair's_order": {"disagree": 0}, "mean_absolute_difference_as_percent_of_the_mean_size": 13.7, "mean_absolute_difference_in_changes_between_members_as_percent_of_their_mean_size": 5.9}, "r²SCAN against HSE06": {"on_each_member's_sign": {"disagree": 0}, "on_each_pair's_order": {"disagree": 0}, "mean_difference": -0.35, "mean_absolute_difference_as_percent_of_the_mean_size": 20.9, "mean_absolute_difference_in_changes_between_members_as_percent_of_their_mean_size": 14.9}}}, {"quantity": "the mean of the two charges' relaxation energies, in eV", "methods_and_checks": ["DFT, in supercells of 120 to 224 sites, with the screened hybrid HSE06, r²SCAN with 1/ε∞ of exact exchange (DD-r²SCAN), the middle-range hybrid HISS and plain r²SCAN. Each has its own band edges and its own curves, along the line between the two charges' minima. A small v is a vacancy. These missed their lab check: 20 in HSE06, mostly in GaN, were too large by 0.17 eV on average (53% of their mean), as an offset and not a factor, though changes within a host were good to 28%."], "members": [{"member": "(+2/+1)", "note": "It lies on site 1 of O's 3 kinds (3 Ga at a mean 1.91 Å in the crystal) and site 2 of Ga's 2 kinds (6 O at a mean 2.00 Å in the crystal). Its own record has further notes. HSE06's, DD-r²SCAN's and r²SCAN's rest on an extended curve.", "HSE06": 1.11, "DD-r²SCAN": 1.09, "HISS": 1.21, "r²SCAN": 1.02}, {"member": "(+1/0)", "note": "It lies on site 1 of O's 3 kinds (3 Ga at a mean 1.91 Å in the crystal) and site 2 of Ga's 2 kinds (6 O at a mean 2.00 Å in the crystal). r²SCAN's rests on an extended curve.", "DD-r²SCAN": 1.07, "HISS": 1.1, "r²SCAN": 0.84}]}, {"quantity": "the classical barrier to capturing an electron, in eV, where the level is in the gap and the curves give one under 2.5", "methods_and_checks": ["DFT, in supercells of 120 to 224 sites, with the screened hybrid HSE06, r²SCAN with 1/ε∞ of exact exchange (DD-r²SCAN), the middle-range hybrid HISS and plain r²SCAN. Each has its own band edges and its own curves, along the line between the two charges' minima. A small v is a vacancy. These missed their lab check: half of 16 in HSE06 were 0.12 to 2.3 eV where the measured activation energy is under 0.09, so a high one doesn't show that the real capture is slow."], "members": [{"member": "(+2/+1)", "note": "It lies on site 1 of O's 3 kinds (3 Ga at a mean 1.91 Å in the crystal) and site 2 of Ga's 2 kinds (6 O at a mean 2.00 Å in the crystal). Its own record has further notes."}, {"member": "(+1/0)", "note": "It lies on site 1 of O's 3 kinds (3 Ga at a mean 1.91 Å in the crystal) and site 2 of Ga's 2 kinds (6 O at a mean 2.00 Å in the crystal). r²SCAN's rests on an extended curve.", "HSE06": 0.01, "r²SCAN": 0.02}]}, {"quantity": "the classical barrier to capturing a hole, in eV, where the level is in the gap and the curves give one under 2.5", "methods_and_checks": ["DFT, in supercells of 120 to 224 sites, with the screened hybrid HSE06, r²SCAN with 1/ε∞ of exact exchange (DD-r²SCAN), the middle-range hybrid HISS and plain r²SCAN. Each has its own band edges and its own curves, along the line between the two charges' minima. A small v is a vacancy. These missed their lab check: half of 16 in HSE06 were 0.12 to 2.3 eV where the measured activation energy is under 0.09, so a high one doesn't show that the real capture is slow."], "members": [{"member": "(+2/+1)", "note": "It lies on site 1 of O's 3 kinds (3 Ga at a mean 1.91 Å in the crystal) and site 2 of Ga's 2 kinds (6 O at a mean 2.00 Å in the crystal). Its own record has further notes. DD-r²SCAN's and r²SCAN's rest on an extended curve.", "DD-r²SCAN": 0.05}, {"member": "(+1/0)", "note": "It lies on site 1 of O's 3 kinds (3 Ga at a mean 1.91 Å in the crystal) and site 2 of Ga's 2 kinds (6 O at a mean 2.00 Å in the crystal)."}]}]}